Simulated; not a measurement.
{"formula": "Li2WF6", "space_group": "P4_2/mnm", "property": "electric field gradients and quadrupole couplings", "method": {"name": "r²SCAN+U (U = 3 eV on W)", "program": "dft", "known_error": "In our tests on 74 crystals, none a known magnet or with a U, 83 quadrupole couplings lay typically 10% from the measured ones, but small ones can be far off, and in four salts with nearly degenerate d orbitals Fe's Mössbauer splittings were mostly 1.6 to 3 times too large."}, "notes": ["The gradients are for atoms at rest. Vzz is the tensor's principal value of largest size. A coupling is the size of eQVzz/h, for the isotope's tabulated quadrupole moment Q (Stone, IAEA, INDC(NDS)-0833, 2021). A site's number counts its element's sites in the structure's order.", "Spin–orbit coupling is left out, which can move the gradients at and beside W. In our tests it moved some heavy elements' by next to nothing, and Bi's in Bi₂Se₃ by over half.", "We haven't compared a gradient at W with measurement, so the known error doesn't cover it.", "The gradients are those of the magnetic state, whose order, uneven filling of the orbitals or slight distortion can give a site a gradient or an asymmetry that the structure's symmetry forbids. Where it makes a site's atoms differ, the largest is given. An NQR line leaves out the hyperfine field of that order, which would split it.", "The remaining notes are on the crystal's structure and ground state.", "The gap in r²SCAN+U may be too narrow, but a U on Mo or W can also open a gap in a crystal that is really a metal.", "The magnetic orders were compared without spin–orbit coupling, which is strong on W, and can change which is lowest.", "r²SCAN+U can choose the wrong magnetic order, or give one to a crystal that really has none."], "caution": "Some of these results are doubtful; see the notes after them.", "values": {"sites": {"Li": {"Vzz_1e21_V_per_m2": -0.051, "asymmetry": 0.28, "Vzz_axis": "at right angles to c (towards a neighbouring F)", "isotope": "7Li", "quadrupole_coupling_size_MHz": 0.049, "highest_NQR_line_MHz": 0.025}, "W": {"Vzz_1e21_V_per_m2": -27.1, "asymmetry": 0.09}, "F1": {"Vzz_1e21_V_per_m2": 8.11, "asymmetry": 0.9}, "F2": {"Vzz_1e21_V_per_m2": 8.44, "asymmetry": 0.05}}}, "structure": {"cell": {"a": 4.64, "c": 9.304}, "sites": [["Li", "4e", 0, 0, 0.3354], ["W", "2a", 0, 0, 0], ["F", "4f", 0.299, 0.299, 0], ["F", "8j", 0.3072, 0.3072, 0.335]], "relaxed_in": "r²SCAN+U (U = 3 eV on W)", "starting_structure": "a calculated one from the Alexandria database"}, "ground_state": {"method": "r²SCAN+U", "program": "dft", "energy_above_hull_meV_per_atom": 0, "magnetic_order": "ferromagnetic", "kind_of_order_is_decided_in_this_method": false}, "notes_on_the_results": {"notes": ["Where the asymmetry is near 1, Vzz's sign and axis say little.", "The remaining notes are on the crystal's structure and ground state.", "The lowest calculated mixture of competing phases rests on the fitted energy of W, with which that metal's compounds are usually off by 0.1 eV for each of its atoms, and seldom by over 0.3. Alloys and other metal-rich compounds of W are left out in r²SCAN+U, and one of them might lower the mixture.", "The magnetic order is undecided, since the lowest states are too close to rank with confidence.", "The gap depends on the order: in r²SCAN+U and on the same k-points, another state, with opposed spins and no net moment, has a gap that is 0.08 eV wider.", "The electrons with a U may settle in several states, and this is the lowest that a search found in this cell."]}, "run_times": {"this_property": ["r²SCAN+U single point with electric field gradients (18 atoms, 192 k-points, spin-polarised): 48 s on 4 vCPUs (Intel Xeon)."]}}